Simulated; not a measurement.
{"formula": "Pt2NbAl", "space_group": "P4/mmm", "property": "Bader charges", "method": {"name": "r²SCAN, with Bader's analysis of the density", "program": "our DFT code", "known_error": "In our tests on over 100 crystals, our DFT code's and VASP's mean charges of an element differed by 0.01 e in the median, and by about 0.3 e at most, in perchlorates, where our DFT code's match a calculation with all the electrons."}, "notes": ["A Bader charge is not an oxidation state: in a salt it's usually smaller, and in an alloy it also counts how the atoms share the space.", "Our own script averages the atoms' charges, and gives any maximum of the density on a bond between two like atoms of a non-metal or metalloid to those atoms.", "Electrons between the atoms, as in an electride, count as an atom's unless the density has a maximum there.", "The values leave out spin–orbit coupling."], "structure": {"cell": {"a": 2.872, "c": 7.38}, "sites": [["Pt", "2g", 0, 0, 0.2788], ["Nb", "1c", 0.5, 0.5, 0], ["Al", "1d", 0.5, 0.5, 0.5]], "relaxed_in": "r²SCAN", "starting_structure": "a calculated one from the Alexandria database"}, "values": {"mean_charges_e": {"Pt": -1.66, "Nb": 1.11, "Al": 2.21}, "mean_basin_volumes_Å3": {"Pt": 21.2, "Nb": 13.9, "Al": 4.6}}, "ground_state": {"method": "r²SCAN", "program": "our DFT code", "energy_above_hull_meV_per_atom": 31, "magnetic_order": "none"}, "run_times": {"this_property": ["Our DFT code, r²SCAN single point with Bader charges (4 atoms, 3,468 k-points): 14 s on 4 vCPUs (AMD EPYC)."]}}